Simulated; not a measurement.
{"step": "SiH3SiH* → SiH3* + SiH*", "face": "IrSi(011)", "about": "Part of a network of reactions for the thermal atomic layer deposition of IrSi on itself. The slab was cut from the crystal at rev-vdW-DF2's lattice (a = 5.556, b = 3.295, c = 6.265 Å), and is 7.4 Å thick, with its lowest 50% of atoms held and Si outermost. In rev-vdW-DF2 it had the lowest surface energy, by only 1 to 3%, of 38 endings of 9 low-index faces that aren't polar, each in its smallest cell, at chemical potentials midway between those of the film's equilibria with its two neighbouring solids. In rev-vdW-DF2's tests of this slab with Cl, CO and an adatom, a finer k-mesh than the energies' moved an energy of adsorption by up to 0.03 eV (1.6%), and more held layers by 0.07 eV (4.1%), where the percentages are of those energies' mean size.", "method": "Plane-wave PAW DFT in our DFT code. rev-vdW-DF2 made the structures and vibrations, from starts that learned potentials proposed, and r²SCAN+rVV10, optB88-vdW and RPBE are single points on those structures. optB88-vdW is close kin to rev-vdW-DF2, so their agreement shows little, and RPBE has no dispersion, so it binds large fragments too weakly. A star marks what is adsorbed. Each fragment is alone in its cell on a clean face, where a film that grows is crowded and rough. Energies are electronic, with no zero-point energy unless they say so. The slab is Ir48Si48, with its lowest 48 atoms held, in a cell of 1.57 nm² by 25 Å, with a dipole correction. Its k-mesh is 2×2 shifted for structures and 2×2 shifted for energies, which are extrapolated from a Gaussian smearing of 0.2 eV. Each energy had a search for lower electronic states. rev-vdW-DF2's also tested for a magnet, and the other methods have spin only where it found one. Wavenumbers are with the slab held still, so by the reduced mass the stretch of a bond to one of its atoms is too low, by up to about half where that atom is much the lighter. Reactants and products are each at their lowest found, and apart, from runs that aren't among those timed here. Atoms count as bonded within 1.22 times the sum of their covalent radii plus 0.1 Å, and hollows of different stacking aren't told apart.", "search": "The learned potential PET-MAD began 18 scans and 40 guesses with the bonds half made, and refined the lowest, which it also tried at 24 other places. Another learned potential climbed from 32 copies of the lowest tops. DFT tried 4 of the lowest paths, and a lower one may exist. Moves between sites and conformers are taken to be faster than the step. One calculator jumped between all these structures, which is the likely cause of any warning on its trajectory's energy.", "known_errors": ["Against 15 barriers of small molecules on Ru, Rh, Ir and NiAl, derived from measurements (three are those of functionals that match molecular beams, one of them RPBE), the mean absolute error was 0.41 eV (46% of the mean size) in rev-vdW-DF2, 0.50 (55%) in r²SCAN+rVV10, 0.35 (39%) in optB88-vdW and 0.16 (18%) in RPBE. On average rev-vdW-DF2 put the 7 from the gas 0.56 eV (77%) too low, the 5 splittings on the surface 0.29 eV (31%) too low and the 3 recombinations 0.28 eV (22%) too high. In rev-vdW-DF2, 29 differences between them of over 0.2 eV (0.87 on average) were 58% off, and 86% had the right sign. So rev-vdW-DF2 missed our pass mark (0.2 eV and 25%, with differences under 50% off and 85% right in sign). RPBE met it. Trends between faces are barely tested. No measured case had a halogen, a precursor or a large ligand, or was on Mo or a silicide.", "A random 162 steps were searched again on PET-MAD alone, about three times as hard and from another seed. In rev-vdW-DF2 its top was over 0.1 eV lower (about 14% of a typical barrier) in 24, and that much higher in 11. Only 10 of the lower ones were converged saddles that lead to the products, and those were at most 0.5 eV lower.", "As a test of the program alone, VASP made r²SCAN+rVV10 single points on the same structures for 1099 steps of smaller fragments without spin. Its barriers differed from our DFT code's by a mean 0.004 eV (0.6% of their mean size), and by at most 0.03."], "outcome": "The top is a saddle that was converged on DFT's forces, with a negative curvature along its mode. DFT relaxations from its two sides gave the structures before and after it. Those could stop at 0.05 eV/Å, so either may be a shelf and no true minimum.", "top_above_the_reactants_eV": {"rev-vdW-DF2": 0.63, "r²SCAN+rVV10": 0.55, "optB88-vdW": 0.75, "RPBE": 0.59, "range": "0.20 eV, 32% of their mean size (0.20 eV without RPBE)"}, "reaction_energy_eV": {"rev-vdW-DF2": -0.91, "r²SCAN+rVV10": -1.1, "optB88-vdW": -0.72, "RPBE": -0.86, "range": "0.38 eV, 42% of their mean size (0.38 eV without RPBE)", "signs": "agree"}, "rates": {"about": "By transition-state theory, at kT/h over the highest in free energy of the top and the two sides, with no tunnelling, diffusion or count of equivalent paths. Where two fragments meet, a constant is per site, and is to be multiplied by both coverages. The adsorbate's atoms vibrate harmonically on a rigid slab, with imaginary modes and those under 50 cm⁻¹ raised to that, which understates the entropy of what is loosely bound.", "°C": [200, 300, 400], "forward": {"rev-vdW-DF2_zero_point_change_to_the_top_eV": -0.03, "rev-vdW-DF2_prefactor_over_the_top_at_300_°C_per_s": "2.1e+12", "log10_rate_constant_per_s": {"rev-vdW-DF2": [6.0, 7.1, 7.9], "r²SCAN+rVV10": [6.8, 7.8, 8.5], "optB88-vdW": [4.7, 6.1, 7.0], "RPBE": [6.3, 7.4, 8.2], "range": [2.1, 1.7, 1.5], "range_without_RPBE": [2.1, 1.7, 1.5]}}, "backward": {"rev-vdW-DF2_zero_point_change_to_the_top_eV": -0.02, "rev-vdW-DF2_prefactor_over_the_top_at_300_°C_per_s": "2.7e+13", "log10_rate_constant_per_s": {"rev-vdW-DF2": [-2.8, 0.1, 2.1], "r²SCAN+rVV10": [-4.0, -0.9, 1.3], "optB88-vdW": [-2.0, 0.7, 2.7], "RPBE": [-1.9, 0.8, 2.8], "range": [2.1, 1.7, 1.5], "range_without_RPBE": [2.0, 1.6, 1.4]}}}, "in_rev-vdW-DF2": {"apart": {"SiH3SiH*": "Si to 2 Ir", "SiH3*": "Si to 2 Ir; H to 1 Ir", "SiH*": "Si to 4 Ir and 2 Si"}, "along_the_path": {"before": {"eV_against_the_top_on_the_structures_mesh": -0.18, "parting_Si1–Si3_Å": 2.35, "bonded": "Si to 2 Ir and 1 Si; H to 1 Si"}, "top": {"eV_against_the_top_on_the_structures_mesh": 0.0, "parting_Si1–Si3_Å": 2.49, "bonded": "Si to 2 Ir and 1 Si; Si to 1 Si"}, "after": {"eV_against_the_top_on_the_structures_mesh": -0.86, "parting_Si1–Si3_Å": 4.18, "bonded": "Si to 3 Ir and 2 Si; Si to 1 Si"}}, "at_the_top": {"bonds_to_the_slab_Å": {"Si1–Ir(s)": [2.37, 2.41], "Si1–Si(s)": [2.53], "Si3–Si(s)": [2.79]}, "own_bonds_Å": {"Si1–H2": 1.5, "Si1–Si3": 2.49, "Si3–H4": 1.5, "Si3–H5": 1.5, "Si3–H6": 1.5}, "bader_charge_e": 0.61, "bader_charges_e": {"Si1": 1.3, "H2": -0.6, "Si3": 1.8, "H4": -0.63, "H5": -0.62, "H6": -0.63}, "work_function_eV": {"clean": 4.95, "with_it": 4.8}, "d_band_centre_of_the_bonded_atoms_when_clean_eV": -2.11, "largest_move_of_a_slab_atom_Å": 0.18, "wavenumbers_cm-1": "81i 67 124 152 227 267 302 398 439 476 574 813 882 906 2051 2110 2115 2137", "structure_Å": "Si1 0.00 0.00 1.17; H2 -0.99 0.54 2.17; Si3 1.48 -1.12 2.82; H4 0.68 -2.30 3.27; H5 2.91 -1.56 2.69; H6 1.48 -0.04 3.87; Ir(s) -0.41 -1.33 -0.74; Ir(s) 1.15 1.21 -0.56; Si(s) 2.05 -1.03 0.10"}}, "run_times": ["a search for a fragment's poses with the learned potential PET-MAD (102 atoms): 273 s on 16 vCPUs (AMD EPYC).", "a search for a step's saddles with the learned potential PET-MAD (102 atoms): 1,490 s on 16 vCPUs (AMD EPYC).", "rev-vdW-DF2 search for a saddle and its ends in our DFT code, with the learned potential PET-MAD choosing the steps, 2 runs (102 atoms): 496 to 2,148 s each on 16 vCPUs (AMD EPYC, Intel Xeon).", "rev-vdW-DF2 relaxation of a slab in our DFT code (96 atoms): 55 s on 16 vCPUs (AMD EPYC).", "rev-vdW-DF2 single point on a slab in our DFT code, with a search for lower electronic states, 3 runs (96 to 102 atoms): 29 to 268 s each on 16 vCPUs (AMD EPYC).", "r²SCAN+rVV10 single point on a slab in our DFT code, with a search for lower electronic states, 2 runs (96 to 102 atoms): 116 to 254 s each on 16 vCPUs (AMD EPYC, Intel Xeon).", "optB88-vdW single point on a slab in our DFT code, with a search for lower electronic states, 2 runs (96 to 102 atoms): 31 to 38 s each on 16 vCPUs (AMD EPYC).", "RPBE single point on a slab in our DFT code, with a search for lower electronic states, 2 runs (96 to 102 atoms): 21 to 58 s each on 16 vCPUs (AMD EPYC, Intel Xeon).", "searches for saddles and their ends with a learned potential, and not DFT (102 atoms): 7 s on one shared H100.", "rev-vdW-DF2 force constants of an adsorbate by finite differences in our DFT code (102 atoms): 518 s on 16 vCPUs (AMD EPYC)."]}